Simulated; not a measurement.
{"material": "amorphous Ga₀.₈Zr₀.₂O₀.₉₇N₀.₄₂ on 4H-SiC", "family": "amorphous insulators on GaN and silicon carbide", "design": {"channel": "4H-SiC", "host": "Ga", "guest": "Zr", "share": 0.2, "nitrogen": 0.3}, "what": "one periodic stack of amorphous Ga₀.₈Zr₀.₂O₀.₉₇N₀.₄₂ and 4H-SiC(0001), with two interfaces", "formula": "Ga40Zr10C120H24N24O56Si120", "method": "Quenched from the melt with the learned potential PET-MAD, and partly relaxed in r²SCAN with the channel's inner planes held. The barriers use this stack's line-up, HSE06 edges for the channel, and dielectric-dependent PBE0 edges for the vibrating glass. The channel is two mirrored halves, whose backs are capped with hydrogen and face each other across a gap.", "check_against_measurements": {"summary": "Barriers for holes were compared with 18 photoemission values from three groups, mostly of simple oxides on GaN. A change of insulator within one group's values was 0.63 eV off, against 1.03 eV for predicting no change, but among the metal oxides alone it was hardly better than predicting no change. Barriers for electrons failed the same check (1.6 eV off, no better than no change), and oxynitrides, the interface's own dipole and the other properties are unchecked.", "properties": {"barrier for holes": {"bar": "missed, with an error in a change of 0.63 eV, where 0.5 was allowed and predicting no change gives 1.03", "least_change_taken_as_resolved": "0.65 eV"}}, "failed": {"barrier for electrons": "an error in a change of 1.63 eV, against a bar of 0.50 and 1.60 for predicting no change"}}, "known_limit": "Against 12 measured cases on GaN and SiC, ten of this method's conduction edges were within about 0.8 eV, as often high as low. MgO's was about 3 eV too low, and that of an oxide of Al and Ti 1.5 eV too high. So a change in the barrier for electrons between insulators was no better than predicting none.", "caveats": ["By our own rule, a cell is partly crystallised if its cations' strongest Bragg peak is over half a perfect crystal's. Glassy ones have 0.15 to 0.4 of it, and some lie between.", "The hybrid's gaps of these glasses can miss those of real films by about 2 eV either way. Silica's is 9.9 eV against a measured 8.9 (Afanas'ev and Stesmans, 2000), and MgO's barriers on GaN are 2.3 eV for holes and 0.1 for electrons, against a measured 1.2 and 2.8 (Supardan and colleagues, 2019)."], "quench_ps": 13.8, "partly_crystallised": false, "strongest_bragg_peak_of_the_cations": 0.335, "barriers_ev": {"electrons": -0.691, "holes": 1.26}, "r2scan_gap_at_one_k_point_ev": 1.414, "largest_force_left_ev_angstrom": 0.088, "structure_from_learned_potential": {"lattice_angstrom": [[9.228, 5.328, 0.0], [-9.228, 5.328, 0.0], [0.0, 0.0, 45.795]], "sites_fractional": [["Si", 0.0029, 0.5, 0.5988], ["Si", 0.1692, 0.8373, 0.5997], ["Si", 0.0037, 0.0028, 0.5978], ["Si", 0.1668, 0.333, 0.598], ["Si", 0.3322, 0.6687, 0.5988], ["Si", 0.3341, 0.1709, 0.5987], ["Si", 0.5011, 0.5031, 0.5994], ["Si", 0.6693, 0.8363, 0.5974], ["Si", 0.5056, 0.0088, 0.6017], ["Si", 0.6703, 0.3415, 0.6004], ["Si", 0.8349, 0.6692, 0.5993], ["Si", 0.8327, 0.1657, 0.5977], ["C", 0.1674, 0.6693, 0.5852], ["C", 0.3368, 0.0037, 0.5863], ["C", 0.1696, 0.1693, 0.584], ["C", 0.3343, 0.5029, 0.5855], ["C", 0.501, 0.838, 0.5862], ["C", 0.5025, 0.3368, 0.5856], ["C", 0.6679, 0.6682, 0.585], ["C", 0.8343, 0.0005, 0.5838], ["C", 0.6671, 0.1721, 0.5859], ["C", 0.8361, 0.5032, 0.5857], ["C", 0.0018, 0.8334, 0.5849], ["C", 0.0009, 0.3338, 0.5843], ["Si", 0.1666, 0.6671, 0.5437], ["Si", 0.3341, 0.0006, 0.5442], ["Si", 0.1671, 0.167, 0.5432], ["Si", 0.3335, 0.5005, 0.5438], ["Si", 0.5, 0.8347, 0.544], ["Si", 0.5006, 0.3338, 0.544], ["Si", 0.667, 0.6669, 0.5436], ["Si", 0.8335, 0.9999, 0.5431], ["Si", 0.6659, 0.1676, 0.5441], ["Si", 0.8336, 0.5004, 0.5439], ["Si", 0.0003, 0.8329, 0.5437], ["Si", 0.0001, 0.3333, 0.5434], ["C", 0.1667, 0.5, 0.5298], ["C", 0.3333, 0.8333, 0.5298], ["C", 0.1667, 1.0, 0.5298], ["C", 0.3333, 0.3333, 0.5298], ["C", 0.5, 0.6667, 0.5298], ["C", 0.5, 0.1667, 0.5298], ["C", 0.6667, 0.5, 0.5298], ["C", 0.8333, 0.8333, 0.5298], ["C", 0.6667, 1.0, 0.5298], ["C", 0.8333, 0.3333, 0.5298], ["C", 0.0, 0.6667, 0.5298], ["C", 0.0, 0.1667, 0.5298], ["Si", 0.1667, 0.5, 0.4884], ["Si", 0.3333, 0.8333, 0.4884], ["Si", 0.1667, 1.0, 0.4884], ["Si", 0.3333, 0.3333, 0.4884], ["Si", 0.5, 0.6667, 0.4884], ["Si", 0.5, 0.1667, 0.4884], ["Si", 0.6667, 0.5, 0.4884], ["Si", 0.8333, 0.8333, 0.4884], ["Si", 0.6667, 1.0, 0.4884], ["Si", 0.8333, 0.3333, 0.4884], ["Si", 0.0, 0.6667, 0.4884], ["Si", 0.0, 0.1667, 0.4884], ["C", 0.1667, 0.6667, 0.4747], ["C", 0.3333, 0.0, 0.4747], ["C", 0.1667, 0.1667, 0.4747], ["C", 0.3333, 0.5, 0.4747], ["C", 0.5, 0.8333, 0.4747], ["C", 0.5, 0.3333, 0.4747], ["C", 0.6667, 0.6667, 0.4747], ["C", 0.8333, 0.0, 0.4747], ["C", 0.6667, 0.1667, 0.4747], ["C", 0.8333, 0.5, 0.4747], ["C", 0.0, 0.8333, 0.4747], ["C", 0.0, 0.3333, 0.4747], ["Si", 0.1667, 0.6667, 0.4335], ["Si", 0.3333, 0.0, 0.4335], ["Si", 0.1667, 0.1667, 0.4335], ["Si", 0.3333, 0.5, 0.4335], ["Si", 0.5, 0.8333, 0.4335], ["Si", 0.5, 0.3333, 0.4335], ["Si", 0.6667, 0.6667, 0.4335], ["Si", 0.8333, 0.0, 0.4335], ["Si", 0.6667, 0.1667, 0.4335], ["Si", 0.8333, 0.5, 0.4335], ["Si", 0.0, 0.8333, 0.4335], ["Si", 0.0, 0.3333, 0.4335], ["C", 1.0, 0.5, 0.4198], ["C", 0.1667, 0.8333, 0.4198], ["C", 0.0, 0.0, 0.4198], ["C", 0.1667, 0.3333, 0.4198], ["C", 0.3333, 0.6667, 0.4198], ["C", 0.3333, 0.1667, 0.4198], ["C", 0.5, 0.5, 0.4198], ["C", 0.6667, 0.8333, 0.4198], ["C", 0.5, 1.0, 0.4198], ["C", 0.6667, 0.3333, 0.4198], ["C", 0.8333, 0.6667, 0.4198], ["C", 0.8333, 0.1667, 0.4198], ["Si", 1.0, 0.5, 0.3785], ["Si", 0.1667, 0.8333, 0.3785], ["Si", 0.0, 0.0, 0.3785], ["Si", 0.1667, 0.3333, 0.3785], ["Si", 0.3333, 0.6667, 0.3785], ["Si", 0.3333, 0.1667, 0.3785], ["Si", 0.5, 0.5, 0.3785], ["Si", 0.6667, 0.8333, 0.3785], ["Si", 0.5, 1.0, 0.3785], ["Si", 0.6667, 0.3333, 0.3785], ["Si", 0.8333, 0.6667, 0.3785], ["Si", 0.8333, 0.1667, 0.3785], ["C", 0.1667, 0.6667, 0.3647], ["C", 0.3333, 0.0, 0.3647], ["C", 0.1667, 0.1667, 0.3647], ["C", 0.3333, 0.5, 0.3647], ["C", 0.5, 0.8333, 0.3647], ["C", 0.5, 0.3333, 0.3647], ["C", 0.6667, 0.6667, 0.3647], ["C", 0.8333, 0.0, 0.3647], ["C", 0.6667, 0.1667, 0.3647], ["C", 0.8333, 0.5, 0.3647], ["C", 0.0, 0.8333, 0.3647], ["C", 0.0, 0.3333, 0.3647], ["H", 0.1667, 0.6667, 0.3413], ["H", 0.3333, 0.0, 0.3413], ["H", 0.1667, 0.1667, 0.3413], ["H", 0.3333, 0.5, 0.3413], ["H", 0.5, 0.8333, 0.3413], ["H", 0.5, 0.3333, 0.3413], ["H", 0.6667, 0.6667, 0.3413], ["H", 0.8333, 0.0, 0.3413], ["H", 0.6667, 0.1667, 0.3413], ["H", 0.8333, 0.5, 0.3413], ["H", 0.0, 0.8333, 0.3413], ["H", 0.0, 0.3333, 0.3413], ["Si", 0.003, 0.5057, 0.0012], ["Si", 0.1637, 0.8408, 0.9968], ["Si", 0.0007, 0.0064, 0.9992], ["Si", 0.1689, 0.338, 0.9999], ["Si", 0.3343, 0.6703, 0.0009], ["Si", 0.3338, 0.1699, 0.9981], ["Si", 0.5033, 0.5035, 0.001], ["Si", 0.6644, 0.836, 0.0008], ["Si", 0.4979, 0.0031, 0.0008], ["Si", 0.6693, 0.3372, 0.0018], ["Si", 0.8342, 0.6737, 0.9994], ["Si", 0.834, 0.1663, 0.0007], ["C", 0.1685, 0.6744, 0.0128], ["C", 0.3307, 0.0032, 0.0129], ["C", 0.1682, 0.1709, 0.0131], ["C", 0.335, 0.5033, 0.0137], ["C", 0.4993, 0.8366, 0.0144], ["C", 0.5007, 0.3351, 0.0136], ["C", 0.6672, 0.6704, 0.0141], ["C", 0.8329, 0.0011, 0.0137], ["C", 0.6681, 0.1693, 0.014], ["C", 0.8347, 0.5059, 0.0139], ["C", 0.9999, 0.8385, 0.0129], ["C", 0.001, 0.3354, 0.0139], ["Si", 0.1672, 0.669, 0.0545], ["Si", 0.332, 0.0002, 0.0544], ["Si", 0.167, 0.1671, 0.0545], ["Si", 0.3335, 0.5003, 0.0551], ["Si", 0.4997, 0.8338, 0.0553], ["Si", 0.4996, 0.3331, 0.055], ["Si", 0.667, 0.6673, 0.0552], ["Si", 0.8335, 0.0001, 0.055], ["Si", 0.667, 0.167, 0.0552], ["Si", 0.8336, 0.5014, 0.0551], ["Si", 0.0004, 0.8344, 0.0544], ["Si", 0.0002, 0.3333, 0.0551], ["C", 0.1667, 0.5, 0.0686], ["C", 0.3333, 0.8333, 0.0686], ["C", 0.1667, 1.0, 0.0686], ["C", 0.3333, 0.3333, 0.0686], ["C", 0.5, 0.6667, 0.0686], ["C", 0.5, 0.1667, 0.0686], ["C", 0.6667, 0.5, 0.0686], ["C", 0.8333, 0.8333, 0.0686], ["C", 0.6667, 1.0, 0.0686], ["C", 0.8333, 0.3333, 0.0686], ["C", 0.0, 0.6667, 0.0686], ["C", 0.0, 0.1667, 0.0686], ["Si", 0.1667, 0.5, 0.11], ["Si", 0.3333, 0.8333, 0.11], ["Si", 0.1667, 1.0, 0.11], ["Si", 0.3333, 0.3333, 0.11], ["Si", 0.5, 0.6667, 0.11], ["Si", 0.5, 0.1667, 0.11], ["Si", 0.6667, 0.5, 0.11], ["Si", 0.8333, 0.8333, 0.11], ["Si", 0.6667, 1.0, 0.11], ["Si", 0.8333, 0.3333, 0.11], ["Si", 0.0, 0.6667, 0.11], ["Si", 0.0, 0.1667, 0.11], ["C", 0.1667, 0.6667, 0.1237], ["C", 0.3333, 0.0, 0.1237], ["C", 0.1667, 0.1667, 0.1237], ["C", 0.3333, 0.5, 0.1237], ["C", 0.5, 0.8333, 0.1237], ["C", 0.5, 0.3333, 0.1237], ["C", 0.6667, 0.6667, 0.1237], ["C", 0.8333, 0.0, 0.1237], ["C", 0.6667, 0.1667, 0.1237], ["C", 0.8333, 0.5, 0.1237], ["C", 0.0, 0.8333, 0.1237], ["C", 0.0, 0.3333, 0.1237], ["Si", 0.1667, 0.6667, 0.165], ["Si", 0.3333, 0.0, 0.165], ["Si", 0.1667, 0.1667, 0.165], ["Si", 0.3333, 0.5, 0.165], ["Si", 0.5, 0.8333, 0.165], ["Si", 0.5, 0.3333, 0.165], ["Si", 0.6667, 0.6667, 0.165], ["Si", 0.8333, 0.0, 0.165], ["Si", 0.6667, 0.1667, 0.165], ["Si", 0.8333, 0.5, 0.165], ["Si", 0.0, 0.8333, 0.165], ["Si", 0.0, 0.3333, 0.165], ["C", 1.0, 0.5, 0.1786], ["C", 0.1667, 0.8333, 0.1786], ["C", 0.0, 0.0, 0.1786], ["C", 0.1667, 0.3333, 0.1786], ["C", 0.3333, 0.6667, 0.1786], ["C", 0.3333, 0.1667, 0.1786], ["C", 0.5, 0.5, 0.1786], ["C", 0.6667, 0.8333, 0.1786], ["C", 0.5, 1.0, 0.1786], ["C", 0.6667, 0.3333, 0.1786], ["C", 0.8333, 0.6667, 0.1786], ["C", 0.8333, 0.1667, 0.1786], ["Si", 1.0, 0.5, 0.2199], ["Si", 0.1667, 0.8333, 0.2199], ["Si", 0.0, 0.0, 0.2199], ["Si", 0.1667, 0.3333, 0.2199], ["Si", 0.3333, 0.6667, 0.2199], ["Si", 0.3333, 0.1667, 0.2199], ["Si", 0.5, 0.5, 0.2199], ["Si", 0.6667, 0.8333, 0.2199], ["Si", 0.5, 1.0, 0.2199], ["Si", 0.6667, 0.3333, 0.2199], ["Si", 0.8333, 0.6667, 0.2199], ["Si", 0.8333, 0.1667, 0.2199], ["C", 0.1667, 0.6667, 0.2337], ["C", 0.3333, 0.0, 0.2337], ["C", 0.1667, 0.1667, 0.2337], ["C", 0.3333, 0.5, 0.2337], ["C", 0.5, 0.8333, 0.2337], ["C", 0.5, 0.3333, 0.2337], ["C", 0.6667, 0.6667, 0.2337], ["C", 0.8333, 0.0, 0.2337], ["C", 0.6667, 0.1667, 0.2337], ["C", 0.8333, 0.5, 0.2337], ["C", 0.0, 0.8333, 0.2337], ["C", 0.0, 0.3333, 0.2337], ["H", 0.1667, 0.6667, 0.2571], ["H", 0.3333, 0.0, 0.2571], ["H", 0.1667, 0.1667, 0.2571], ["H", 0.3333, 0.5, 0.2571], ["H", 0.5, 0.8333, 0.2571], ["H", 0.5, 0.3333, 0.2571], ["H", 0.6667, 0.6667, 0.2571], ["H", 0.8333, 0.0, 0.2571], ["H", 0.6667, 0.1667, 0.2571], ["H", 0.8333, 0.5, 0.2571], ["H", 0.0, 0.8333, 0.2571], ["H", 0.0, 0.3333, 0.2571], ["O", 0.2286, 0.0318, 0.7854], ["Ga", 0.338, 0.0228, 0.6603], ["Ga", 0.8503, 0.4632, 0.6604], ["O", 0.3311, 0.6785, 0.6354], ["Ga", 0.8474, 0.8461, 0.6499], ["Ga", 0.3207, 0.0198, 0.9254], ["O", 0.5207, 0.7386, 0.6854], ["N", 0.0339, 0.1979, 0.6832], ["O", 0.0033, 0.5266, 0.8656], ["Ga", 0.2911, 0.5172, 0.9377], ["Ga", 0.5301, 0.7214, 0.772], ["O", 0.5832, 0.8835, 0.7981], ["O", 0.6525, 0.8333, 0.9648], ["O", 0.8251, 0.1596, 0.6328], ["O", 0.7696, 0.1866, 0.8139], ["N", 0.7954, 0.5034, 0.7554], ["O", 0.3221, 0.9739, 0.737], ["Zr", 0.0319, 0.3229, 0.7134], ["O", 0.3436, 0.6704, 0.9647], ["Ga", 0.0101, 0.8494, 0.9319], ["Ga", 0.8514, 0.3428, 0.9502], ["O", 0.0091, 0.1794, 0.9125], ["Ga", 0.6005, 0.4654, 0.7438], ["Ga", 0.5004, 0.8304, 0.652], ["O", 0.1511, 0.8543, 0.9611], ["N", 0.4984, 0.2056, 0.6844], ["N", 0.011, 0.4941, 0.6365], ["Zr", 0.6671, 0.6774, 0.9349], ["Zr", 0.0489, 0.6397, 0.8255], ["N", 0.1961, 0.2556, 0.8021], ["Ga", 0.0316, 0.0009, 0.7098], ["N", 0.0655, 0.4798, 0.8], ["O", 0.4277, 0.3916, 0.8587], ["N", 0.9851, 0.7779, 0.8018], ["Ga", 0.5347, 0.3491, 0.8828], ["N", 0.8425, 0.3127, 0.6846], ["Ga", 0.1693, 0.7033, 0.8937], ["O", 0.1801, 0.347, 0.9635], ["O", 0.492, 0.9988, 0.9656], ["O", 0.8287, 0.688, 0.9636], ["Ga", 0.6485, 0.1622, 0.6748], ["O", 0.3226, 0.8452, 0.6849], ["Zr", 0.1559, 0.6691, 0.6652], ["Zr", 0.3946, 0.7732, 0.8263], ["Ga", 0.8318, 0.0347, 0.9289], ["O", 0.3927, 0.4333, 0.6967], ["O", 0.5179, 0.505, 0.9648], ["Ga", 0.233, 0.5922, 0.7688], ["O", 0.5019, 0.5008, 0.6349], ["O", 0.6793, 0.5354, 0.705], ["N", 0.1256, 0.3251, 0.8617], ["O", 0.3742, 0.6096, 0.7991], ["O", 0.8947, 0.2757, 0.7513], ["O", 0.5698, 0.1032, 0.7642], ["N", 0.1527, 0.0313, 0.912], ["Ga", 0.9784, 0.2946, 0.6537], ["Ga", 0.7968, 0.6123, 0.7898], ["O", 0.4962, 0.1992, 0.9123], ["Ga", 0.1463, 0.1518, 0.6569], ["O", 0.0688, 0.1472, 0.7381], ["O", 0.2251, 0.763, 0.8531], ["O", 0.6121, 0.0139, 0.704], ["O", 0.3252, 0.3926, 0.9142], ["Ga", 0.8362, 0.8513, 0.7619], ["Ga", 0.4833, 0.8553, 0.9424], ["O", 0.6768, 0.3389, 0.9651], ["N", 0.8687, 0.9879, 0.7935], ["O", 0.9866, 0.6874, 0.9069], ["Ga", 0.3628, 0.581, 0.7091], ["Zr", 0.1452, 0.838, 0.7637], ["N", 0.4037, 0.7204, 0.7415], ["Zr", 0.759, 0.0048, 0.8294], ["O", 0.8283, 0.6717, 0.6357], ["Ga", 0.3173, 0.4659, 0.8761], ["O", 0.6768, 0.3642, 0.6372], ["Ga", 0.6844, 0.886, 0.703], ["N", 0.6838, 0.3231, 0.8683], ["Ga", 0.85, 0.4944, 0.8901], ["Ga", 0.6667, 0.1784, 0.8977], ["O", 0.003, 0.0247, 0.9634], ["Ga", 0.8757, 0.636, 0.7203], ["Ga", 0.9318, 0.4509, 0.7672], ["O", 0.3286, 0.1732, 0.6351], ["O", 0.0009, 0.5008, 0.966], ["Ga", 0.1702, 0.1822, 0.9396], ["N", 0.971, 0.8322, 0.7373], ["O", 0.4066, 0.6592, 0.8635], ["O", 0.1799, 0.5296, 0.693], ["O", 0.8363, 0.8582, 0.9195], ["N", 0.4146, 0.2838, 0.7483], ["N", 0.2019, 0.0572, 0.6877], ["N", 0.6594, 0.6497, 0.7696], ["Ga", 0.0908, 0.1119, 0.878], ["O", 0.2026, 0.0916, 0.8477], ["O", 0.2155, 0.433, 0.7453], ["Ga", 0.4384, 0.158, 0.7761], ["O", 0.0884, 0.624, 0.7495], ["O", 0.9258, 0.0103, 0.8523], ["O", 0.4991, 0.7004, 0.9191], ["O", 0.245, 0.7722, 0.797], ["O", 0.814, 0.5027, 0.8196], ["O", 0.724, 0.9171, 0.7424], ["Ga", 0.4972, 0.8389, 0.8883], ["Ga", 0.0225, 0.3607, 0.8914], ["N", 0.0068, 0.9998, 0.6342], ["N", 0.3461, 0.8571, 0.9118], ["Zr", 0.058, 0.0046, 0.8129], ["O", 0.6361, 0.4872, 0.9137], ["N", 0.5011, 0.2451, 0.812], ["O", 0.5646, 0.9325, 0.8521], ["N", 0.8524, 0.3375, 0.9109], ["O", 0.1837, 0.8407, 0.6361], ["O", 0.1574, 0.3197, 0.6338], ["O", 0.1745, 0.5344, 0.909], ["Zr", 0.5282, 0.4132, 0.6712], ["Ga", 0.4227, 0.8893, 0.7204], ["O", 0.8343, 0.1674, 0.9643], ["Ga", 0.2312, 0.2758, 0.7604], ["Ga", 0.6818, 0.3047, 0.8269], ["Ga", 0.3481, 0.2589, 0.8267], ["O", 0.8419, 0.88, 0.6895], ["O", 0.6696, 0.8353, 0.6342], ["Zr", 0.7386, 0.0888, 0.7676], ["Ga", 0.5158, 0.335, 0.9444], ["Ga", 0.1144, 0.3557, 0.8201], ["N", 0.5105, 0.0112, 0.6412], ["Ga", 0.3596, 0.1532, 0.7144], ["N", 0.6532, 0.0031, 0.9118], ["N", 0.339, 0.1808, 0.9601], ["O", 0.9664, 0.6304, 0.686]]}, "structure_after_r2scan": {"lattice_angstrom": [[9.228, 5.328, 0.0], [-9.228, 5.328, 0.0], [0.0, 0.0, 45.795]], "sites_fractional": [["Si", 0.0019, 0.4964, 0.5985], ["Si", 0.1683, 0.8334, 0.5995], ["Si", 0.0025, 0.9993, 0.5975], ["Si", 0.166, 0.3296, 0.5978], ["Si", 0.3317, 0.6649, 0.5984], ["Si", 0.3336, 0.1686, 0.5986], ["Si", 0.5005, 0.4996, 0.5992], ["Si", 0.6679, 0.8332, 0.5976], ["Si", 0.5051, 0.0041, 0.6013], ["Si", 0.6693, 0.3381, 0.5999], ["Si", 0.8341, 0.6662, 0.5988], ["Si", 0.8324, 0.1631, 0.5973], ["C", 0.1669, 0.6663, 0.5851], ["C", 0.336, 0.0013, 0.5864], ["C", 0.1691, 0.1664, 0.5839], ["C", 0.3337, 0.4996, 0.5854], ["C", 0.5002, 0.8344, 0.5859], ["C", 0.5016, 0.3337, 0.5854], ["C", 0.6669, 0.6658, 0.5849], ["C", 0.8333, 0.9978, 0.5837], ["C", 0.6666, 0.1692, 0.5857], ["C", 0.8354, 0.5003, 0.5855], ["C", 0.0015, 0.8308, 0.5846], ["C", 0.0005, 0.3311, 0.584], ["Si", 0.1664, 0.6665, 0.5437], ["Si", 0.334, 0.0002, 0.5443], ["Si", 0.167, 0.1665, 0.5432], ["Si", 0.3334, 0.4999, 0.5438], ["Si", 0.5, 0.8339, 0.5439], ["Si", 0.5004, 0.3332, 0.5439], ["Si", 0.6667, 0.6665, 0.5436], ["Si", 0.8332, 0.9993, 0.5431], ["Si", 0.6658, 0.1671, 0.544], ["Si", 0.8336, 0.5, 0.5439], ["Si", 0.0003, 0.8323, 0.5436], ["Si", 0.0001, 0.3329, 0.5433], ["C", 0.1667, 0.5, 0.5298], ["C", 0.3333, 0.8333, 0.5298], ["C", 0.1667, 1.0, 0.5298], ["C", 0.3333, 0.3333, 0.5298], ["C", 0.5, 0.6667, 0.5298], ["C", 0.5, 0.1667, 0.5298], ["C", 0.6667, 0.5, 0.5298], ["C", 0.8333, 0.8333, 0.5298], ["C", 0.6667, 1.0, 0.5298], ["C", 0.8333, 0.3333, 0.5298], ["C", 0.0, 0.6667, 0.5298], ["C", 0.0, 0.1667, 0.5298], ["Si", 0.1667, 0.5, 0.4884], ["Si", 0.3333, 0.8333, 0.4884], ["Si", 0.1667, 1.0, 0.4884], ["Si", 0.3333, 0.3333, 0.4884], ["Si", 0.5, 0.6667, 0.4884], ["Si", 0.5, 0.1667, 0.4884], ["Si", 0.6667, 0.5, 0.4884], ["Si", 0.8333, 0.8333, 0.4884], ["Si", 0.6667, 1.0, 0.4884], ["Si", 0.8333, 0.3333, 0.4884], ["Si", 0.0, 0.6667, 0.4884], ["Si", 0.0, 0.1667, 0.4884], ["C", 0.1667, 0.6667, 0.4747], ["C", 0.3333, 0.0, 0.4747], ["C", 0.1667, 0.1667, 0.4747], ["C", 0.3333, 0.5, 0.4747], ["C", 0.5, 0.8333, 0.4747], ["C", 0.5, 0.3333, 0.4747], ["C", 0.6667, 0.6667, 0.4747], ["C", 0.8333, 0.0, 0.4747], ["C", 0.6667, 0.1667, 0.4747], ["C", 0.8333, 0.5, 0.4747], ["C", 0.0, 0.8333, 0.4747], ["C", 0.0, 0.3333, 0.4747], ["Si", 0.1667, 0.6667, 0.4335], ["Si", 0.3333, 0.0, 0.4335], ["Si", 0.1667, 0.1667, 0.4335], ["Si", 0.3333, 0.5, 0.4335], ["Si", 0.5, 0.8333, 0.4335], ["Si", 0.5, 0.3333, 0.4335], ["Si", 0.6667, 0.6667, 0.4335], ["Si", 0.8333, 0.0, 0.4335], ["Si", 0.6667, 0.1667, 0.4335], ["Si", 0.8333, 0.5, 0.4335], ["Si", 0.0, 0.8333, 0.4335], ["Si", 0.0, 0.3333, 0.4335], ["C", 1.0, 0.5, 0.4198], ["C", 0.1667, 0.8333, 0.4198], ["C", 0.0, 0.0, 0.4198], ["C", 0.1667, 0.3333, 0.4198], ["C", 0.3333, 0.6667, 0.4198], ["C", 0.3333, 0.1667, 0.4198], ["C", 0.5, 0.5, 0.4198], ["C", 0.6667, 0.8333, 0.4198], ["C", 0.5, 1.0, 0.4198], ["C", 0.6667, 0.3333, 0.4198], ["C", 0.8333, 0.6667, 0.4198], ["C", 0.8333, 0.1667, 0.4198], ["Si", 1.0, 0.5, 0.3785], ["Si", 0.1667, 0.8333, 0.3785], ["Si", 0.0, 0.0, 0.3785], ["Si", 0.1667, 0.3333, 0.3785], ["Si", 0.3333, 0.6667, 0.3785], ["Si", 0.3333, 0.1667, 0.3785], ["Si", 0.5, 0.5, 0.3785], ["Si", 0.6667, 0.8333, 0.3785], ["Si", 0.5, 1.0, 0.3785], ["Si", 0.6667, 0.3333, 0.3785], ["Si", 0.8333, 0.6667, 0.3785], ["Si", 0.8333, 0.1667, 0.3785], ["C", 0.1667, 0.6667, 0.3647], ["C", 0.3333, 0.0, 0.3647], ["C", 0.1667, 0.1667, 0.3647], ["C", 0.3333, 0.5, 0.3647], ["C", 0.5, 0.8333, 0.3647], ["C", 0.5, 0.3333, 0.3647], ["C", 0.6667, 0.6667, 0.3647], ["C", 0.8333, 0.0, 0.3647], ["C", 0.6667, 0.1667, 0.3647], ["C", 0.8333, 0.5, 0.3647], ["C", 0.0, 0.8333, 0.3647], ["C", 0.0, 0.3333, 0.3647], ["H", 0.1667, 0.6667, 0.3413], ["H", 0.3333, 0.0, 0.3413], ["H", 0.1667, 0.1667, 0.3413], ["H", 0.3333, 0.5, 0.3413], ["H", 0.5, 0.8333, 0.3413], ["H", 0.5, 0.3333, 0.3413], ["H", 0.6667, 0.6667, 0.3413], ["H", 0.8333, 0.0, 0.3413], ["H", 0.6667, 0.1667, 0.3413], ["H", 0.8333, 0.5, 0.3413], ["H", 0.0, 0.8333, 0.3413], ["H", 0.0, 0.3333, 0.3413], ["Si", 0.0012, 0.5022, 0.0007], ["Si", 0.1627, 0.8364, 0.9968], ["Si", 0.997, 0.0031, 0.9989], ["Si", 0.167, 0.3346, 0.9996], ["Si", 0.333, 0.6661, 0.0005], ["Si", 0.3314, 0.1658, 0.9983], ["Si", 0.5011, 0.4993, 0.001], ["Si", 0.664, 0.8327, 0.0006], ["Si", 0.4953, 0.9991, 0.0003], ["Si", 0.6677, 0.3337, 0.0016], ["Si", 0.8329, 0.6685, 0.9994], ["Si", 0.8317, 0.1632, 0.001], ["C", 0.1674, 0.6708, 0.0125], ["C", 0.3292, 0.9996, 0.0129], ["C", 0.1657, 0.1672, 0.0128], ["C", 0.3334, 0.4998, 0.0136], ["C", 0.4985, 0.8336, 0.0139], ["C", 0.4991, 0.3318, 0.0136], ["C", 0.666, 0.667, 0.0138], ["C", 0.8309, 0.998, 0.0139], ["C", 0.6652, 0.1655, 0.0139], ["C", 0.8335, 0.5022, 0.0139], ["C", 0.9986, 0.8357, 0.0124], ["C", 0.9997, 0.3329, 0.0137], ["Si", 0.1669, 0.6682, 0.0544], ["Si", 0.3318, 0.9996, 0.0544], ["Si", 0.1664, 0.1664, 0.0544], ["Si", 0.3332, 0.4997, 0.055], ["Si", 0.4996, 0.8332, 0.0551], ["Si", 0.4995, 0.3325, 0.055], ["Si", 0.6667, 0.6668, 0.055], ["Si", 0.833, 0.9994, 0.0551], ["Si", 0.6663, 0.1662, 0.0551], ["Si", 0.8333, 0.5007, 0.055], ["Si", 0.0002, 0.834, 0.0542], ["Si", 0.0001, 0.333, 0.0549], ["C", 0.1667, 0.5, 0.0686], ["C", 0.3333, 0.8333, 0.0686], ["C", 0.1667, 1.0, 0.0686], ["C", 0.3333, 0.3333, 0.0686], ["C", 0.5, 0.6667, 0.0686], ["C", 0.5, 0.1667, 0.0686], ["C", 0.6667, 0.5, 0.0686], ["C", 0.8333, 0.8333, 0.0686], ["C", 0.6667, 1.0, 0.0686], ["C", 0.8333, 0.3333, 0.0686], ["C", 0.0, 0.6667, 0.0686], ["C", 0.0, 0.1667, 0.0686], ["Si", 0.1667, 0.5, 0.11], ["Si", 0.3333, 0.8333, 0.11], ["Si", 0.1667, 1.0, 0.11], ["Si", 0.3333, 0.3333, 0.11], ["Si", 0.5, 0.6667, 0.11], ["Si", 0.5, 0.1667, 0.11], ["Si", 0.6667, 0.5, 0.11], ["Si", 0.8333, 0.8333, 0.11], ["Si", 0.6667, 1.0, 0.11], ["Si", 0.8333, 0.3333, 0.11], ["Si", 0.0, 0.6667, 0.11], ["Si", 0.0, 0.1667, 0.11], ["C", 0.1667, 0.6667, 0.1237], ["C", 0.3333, 0.0, 0.1237], ["C", 0.1667, 0.1667, 0.1237], ["C", 0.3333, 0.5, 0.1237], ["C", 0.5, 0.8333, 0.1237], ["C", 0.5, 0.3333, 0.1237], ["C", 0.6667, 0.6667, 0.1237], ["C", 0.8333, 0.0, 0.1237], ["C", 0.6667, 0.1667, 0.1237], ["C", 0.8333, 0.5, 0.1237], ["C", 0.0, 0.8333, 0.1237], ["C", 0.0, 0.3333, 0.1237], ["Si", 0.1667, 0.6667, 0.165], ["Si", 0.3333, 0.0, 0.165], ["Si", 0.1667, 0.1667, 0.165], ["Si", 0.3333, 0.5, 0.165], ["Si", 0.5, 0.8333, 0.165], ["Si", 0.5, 0.3333, 0.165], ["Si", 0.6667, 0.6667, 0.165], ["Si", 0.8333, 0.0, 0.165], ["Si", 0.6667, 0.1667, 0.165], ["Si", 0.8333, 0.5, 0.165], ["Si", 0.0, 0.8333, 0.165], ["Si", 0.0, 0.3333, 0.165], ["C", 1.0, 0.5, 0.1786], ["C", 0.1667, 0.8333, 0.1786], ["C", 0.0, 0.0, 0.1786], ["C", 0.1667, 0.3333, 0.1786], ["C", 0.3333, 0.6667, 0.1786], ["C", 0.3333, 0.1667, 0.1786], ["C", 0.5, 0.5, 0.1786], ["C", 0.6667, 0.8333, 0.1786], ["C", 0.5, 1.0, 0.1786], ["C", 0.6667, 0.3333, 0.1786], ["C", 0.8333, 0.6667, 0.1786], ["C", 0.8333, 0.1667, 0.1786], ["Si", 1.0, 0.5, 0.2199], ["Si", 0.1667, 0.8333, 0.2199], ["Si", 0.0, 0.0, 0.2199], ["Si", 0.1667, 0.3333, 0.2199], ["Si", 0.3333, 0.6667, 0.2199], ["Si", 0.3333, 0.1667, 0.2199], ["Si", 0.5, 0.5, 0.2199], ["Si", 0.6667, 0.8333, 0.2199], ["Si", 0.5, 1.0, 0.2199], ["Si", 0.6667, 0.3333, 0.2199], ["Si", 0.8333, 0.6667, 0.2199], ["Si", 0.8333, 0.1667, 0.2199], ["C", 0.1667, 0.6667, 0.2337], ["C", 0.3333, 0.0, 0.2337], ["C", 0.1667, 0.1667, 0.2337], ["C", 0.3333, 0.5, 0.2337], ["C", 0.5, 0.8333, 0.2337], ["C", 0.5, 0.3333, 0.2337], ["C", 0.6667, 0.6667, 0.2337], ["C", 0.8333, 0.0, 0.2337], ["C", 0.6667, 0.1667, 0.2337], ["C", 0.8333, 0.5, 0.2337], ["C", 0.0, 0.8333, 0.2337], ["C", 0.0, 0.3333, 0.2337], ["H", 0.1667, 0.6667, 0.2571], ["H", 0.3333, 0.0, 0.2571], ["H", 0.1667, 0.1667, 0.2571], ["H", 0.3333, 0.5, 0.2571], ["H", 0.5, 0.8333, 0.2571], ["H", 0.5, 0.3333, 0.2571], ["H", 0.6667, 0.6667, 0.2571], ["H", 0.8333, 0.0, 0.2571], ["H", 0.6667, 0.1667, 0.2571], ["H", 0.8333, 0.5, 0.2571], ["H", 0.0, 0.8333, 0.2571], ["H", 0.0, 0.3333, 0.2571], ["O", 0.2208, 0.0001, 0.7851], ["Ga", 0.3388, 0.0134, 0.6592], ["Ga", 0.8463, 0.4529, 0.6602], ["O", 0.3289, 0.6708, 0.6349], ["Ga", 0.8443, 0.8392, 0.6493], ["Ga", 0.3192, 0.0017, 0.929], ["O", 0.5199, 0.7206, 0.685], ["N", 0.0333, 0.1924, 0.6824], ["O", 0.9887, 0.4812, 0.8631], ["Ga", 0.2972, 0.5072, 0.9377], ["Ga", 0.5238, 0.694, 0.7718], ["O", 0.5798, 0.8535, 0.7986], ["O", 0.6569, 0.8296, 0.9642], ["O", 0.8257, 0.157, 0.6324], ["O", 0.7613, 0.1553, 0.8134], ["N", 0.7875, 0.4747, 0.7548], ["O", 0.307, 0.9419, 0.7357], ["Zr", 0.0291, 0.3073, 0.7134], ["O", 0.3454, 0.664, 0.9643], ["Ga", 0.0091, 0.8278, 0.9294], ["Ga", 0.8497, 0.336, 0.9505], ["O", 0.0052, 0.1595, 0.9124], ["Ga", 0.5924, 0.4351, 0.743], ["Ga", 0.4928, 0.8216, 0.6533], ["O", 0.1525, 0.8484, 0.9605], ["N", 0.4916, 0.184, 0.6841], ["N", 0.0082, 0.4871, 0.6362], ["Zr", 0.6659, 0.66, 0.9349], ["Zr", 0.0418, 0.6047, 0.8254], ["N", 0.1917, 0.2257, 0.8019], ["Ga", 0.0286, 0.9705, 0.7105], ["N", 0.0592, 0.4471, 0.7992], ["O", 0.4228, 0.3622, 0.8589], ["N", 0.9776, 0.7448, 0.8016], ["Ga", 0.5304, 0.3231, 0.8837], ["N", 0.8394, 0.3034, 0.6842], ["Ga", 0.1765, 0.6878, 0.8949], ["O", 0.179, 0.3413, 0.9632], ["O", 0.4824, 0.9895, 0.9648], ["O", 0.8272, 0.6753, 0.9634], ["Ga", 0.6475, 0.1489, 0.6752], ["O", 0.3317, 0.8279, 0.6839], ["Zr", 0.1534, 0.658, 0.6648], ["Zr", 0.3903, 0.7429, 0.8271], ["Ga", 0.8351, 0.015, 0.9324], ["O", 0.3856, 0.4128, 0.6957], ["O", 0.5122, 0.496, 0.9646], ["Ga", 0.2265, 0.5621, 0.769], ["O", 0.5015, 0.4941, 0.6347], ["O", 0.6705, 0.5071, 0.7044], ["N", 0.1239, 0.2987, 0.8618], ["O", 0.3678, 0.5811, 0.7992], ["O", 0.8807, 0.2446, 0.7507], ["O", 0.5549, 0.0651, 0.7632], ["N", 0.1526, 0.0139, 0.9123], ["Ga", 0.9794, 0.2902, 0.6534], ["Ga", 0.7875, 0.5816, 0.7896], ["O", 0.4955, 0.1792, 0.9137], ["Ga", 0.1416, 0.1405, 0.6571], ["O", 0.062, 0.1194, 0.7373], ["O", 0.2172, 0.7252, 0.8537], ["O", 0.6111, 0.9955, 0.7038], ["O", 0.3196, 0.3689, 0.9148], ["Ga", 0.8298, 0.8236, 0.7617], ["Ga", 0.4891, 0.8472, 0.943], ["O", 0.6744, 0.3328, 0.9649], ["N", 0.865, 0.958, 0.7937], ["O", 0.9885, 0.6662, 0.9044], ["Ga", 0.3607, 0.5638, 0.7077], ["Zr", 0.1387, 0.8055, 0.7638], ["N", 0.3974, 0.6952, 0.7414], ["Zr", 0.7558, 0.9762, 0.8297], ["O", 0.8284, 0.6678, 0.635], ["Ga", 0.3149, 0.4395, 0.8763], ["O", 0.6735, 0.3586, 0.6368], ["Ga", 0.6824, 0.8673, 0.7029], ["N", 0.6766, 0.2945, 0.8687], ["Ga", 0.8497, 0.4678, 0.8886], ["Ga", 0.6644, 0.157, 0.9001], ["O", 0.9926, 0.0217, 0.9629], ["Ga", 0.8657, 0.608, 0.72], ["Ga", 0.922, 0.42, 0.7673], ["O", 0.3304, 0.1725, 0.6354], ["O", 0.9979, 0.4975, 0.9654], ["Ga", 0.1688, 0.1711, 0.9391], ["N", 0.9642, 0.8029, 0.7374], ["O", 0.4082, 0.6321, 0.8636], ["O", 0.1767, 0.5161, 0.6928], ["O", 0.8359, 0.837, 0.9185], ["N", 0.4067, 0.2545, 0.748], ["N", 0.1955, 0.0369, 0.6868], ["N", 0.6533, 0.6224, 0.7687], ["Ga", 0.0884, 0.0884, 0.8781], ["O", 0.1975, 0.0621, 0.8479], ["O", 0.2078, 0.4047, 0.7455], ["Ga", 0.4288, 0.1269, 0.7758], ["O", 0.0804, 0.5935, 0.7499], ["O", 0.9229, 0.9845, 0.8523], ["O", 0.4945, 0.6774, 0.9194], ["O", 0.2383, 0.7412, 0.7975], ["O", 0.8064, 0.469, 0.8184], ["O", 0.7174, 0.8909, 0.7426], ["Ga", 0.4989, 0.8177, 0.8892], ["Ga", 0.022, 0.3375, 0.892], ["N", 0.0049, 0.9929, 0.6339], ["N", 0.3499, 0.8427, 0.9118], ["Zr", 0.0531, 0.9736, 0.8133], ["O", 0.6271, 0.4694, 0.9135], ["N", 0.4951, 0.2157, 0.8114], ["O", 0.5627, 0.9043, 0.8525], ["N", 0.8517, 0.3189, 0.9113], ["O", 0.1833, 0.8332, 0.636], ["O", 0.1555, 0.3134, 0.6334], ["O", 0.1753, 0.5152, 0.9085], ["Zr", 0.5169, 0.3899, 0.6695], ["Ga", 0.4212, 0.8686, 0.7209], ["O", 0.8296, 0.1616, 0.9648], ["Ga", 0.2224, 0.2465, 0.7602], ["Ga", 0.6741, 0.2735, 0.8274], ["Ga", 0.3426, 0.2286, 0.827], ["O", 0.8424, 0.8679, 0.6893], ["O", 0.6672, 0.8315, 0.6344], ["Zr", 0.7285, 0.0591, 0.7679], ["Ga", 0.5107, 0.3223, 0.9445], ["Ga", 0.1117, 0.3271, 0.8202], ["N", 0.5083, 0.0022, 0.6405], ["Ga", 0.3521, 0.1289, 0.7139], ["N", 0.655, 0.9818, 0.9132], ["N", 0.3344, 0.1709, 0.9601], ["O", 0.9635, 0.6186, 0.6858]]}, "definitions": "The barrier for holes is the channel's valence edge less the insulator's, and that for electrons is the insulator's conduction edge less the channel's. By our own rule, the glass's valence edge passes over one filled level for every 20 anions, which in oxides usually puts it 0.2 to 0.7 eV under the highest, and with nitrogen can put it further. Its conduction edge passes over up to as many empty levels that are spread over fewer than ten atoms.", "run_times": ["r²SCAN and HSE06 on the channel's crystal (8 atoms): 8 s on 16 vCPUs (Intel Xeon).", "melt, quench and vibrations of the glass with PET-MAD, 6 runs (122 atoms): 2,583 to 2,715 s each on 4 vCPUs (AMD EPYC).", "r²SCAN relaxation of the glass in the DFT code, 6 runs (122 atoms): 161 to 732 s each on 16 vCPUs (AMD EPYC, Intel Xeon).", "levels of the glass in the DFT code, once with HSE06 and twice with dielectric-dependent PBE0, 6 runs (122 atoms): 351 to 738 s each on 16 vCPUs (AMD EPYC, Intel Xeon).", "melt and quench of the insulator on the channel with PET-MAD, 10 runs (298 atoms): 1,247 to 2,070 s each on 16 vCPUs (AMD EPYC, Intel Xeon).", "r²SCAN relaxation of the stack in the DFT code, 10 runs (394 atoms): 254 to 827 s each on 16 vCPUs (AMD EPYC, Intel Xeon)."]}